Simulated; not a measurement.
{"formula": "La4Ga3", "space_group": "R-3", "property": "electric field gradients and quadrupole couplings", "method": {"name": "r²SCAN", "program": "dft", "known_error": "In our tests on 74 crystals, 83 quadrupole couplings of various elements lay typically 10% from the measured ones, and within 25% four times in five, though small ones can be far off."}, "notes": ["The gradients are for atoms at rest. Vzz is the tensor's principal value of largest size. A coupling is the size of eQVzz/h, for the isotope's tabulated quadrupole moment Q (Stone, IAEA, INDC(NDS)-0833, 2021). A site's number counts its element's sites in the structure's order."], "caution": "Some of these results are doubtful; see the notes after them.", "structure": {"cell": {"a": 14.131, "c": 6.791}, "sites": [["La", "3a", 0, 0, 0], ["La", "3b", 0, 0, 0.5], ["La", "18f", 0.0635, 0.2688, 0.1791], ["Ga", "18f", 0.0514, 0.2184, 0.7184]], "relaxed_in": "r²SCAN", "starting_structure": "a guess, made by putting other elements into a known structure and scaling its cell"}, "values": {"sites": {"La1": {"Vzz_1e21_V_per_m2": 5.19, "asymmetry": 0.0, "isotope": "139La", "quadrupole_coupling_size_MHz": 25.9, "highest_NQR_line_MHz": 5.54}, "La2": {"Vzz_1e21_V_per_m2": 18.4, "asymmetry": 0.0, "isotope": "139La", "quadrupole_coupling_size_MHz": 91.6, "highest_NQR_line_MHz": 19.6}, "La3": {"Vzz_1e21_V_per_m2": 7.76, "asymmetry": 0.49, "isotope": "139La", "quadrupole_coupling_size_MHz": 38.6, "highest_NQR_line_MHz": 8.08}, "Ga": {"Vzz_1e21_V_per_m2": 4.29, "asymmetry": 0.53, "Vzz_axis": "at 31° to its shortest bond (to La)", "isotope": "69Ga", "quadrupole_coupling_size_MHz": 17.7, "highest_NQR_line_MHz": 9.26}}}, "ground_state": {"method": "r²SCAN", "program": "dft", "energy_above_hull_meV_per_atom": 84, "magnetic_order": "none"}, "notes_on_the_results": {"notes": ["By Löwdin's projections, Ga's p orbital along the axis of Vzz holds 0.68 electrons, and the two across it 0.77 each on average. These counts move charge from anions to cations, so they compare only between sites with like neighbours, and to about 0.03 electron. In our tests an imbalance of under 0.2 electron followed the gradient poorly.", "At La1, La2 and La3, a coarser mesh of k-points may change the gradient by up to a quarter, or by 0.04 × 10²¹ V/m² where it is small."]}, "run_times": {"this_property": ["r²SCAN single point with electric field gradients, 2 runs (14 atoms): 16 s (256 k-points) and 26 s (640 k-points) on 16 vCPUs (AMD EPYC).", "r²SCAN single point (14 atoms, 256 k-points): 13 s on 16 vCPUs (AMD EPYC).", "Together these used 15 vCPU-minutes."]}}